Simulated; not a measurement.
{"formula": "Rh8Zn5B4", "space_group": "Cmmm", "property": "pair of antisites", "of": {"defect": "Rh and Zn on each other's sites", "charge": 0}, "method": {"name": "r²SCAN supercell, relaxed in a fixed cell", "program": "dft", "known_error": "It wasn't checked against measurement; in our tests larger cells changed it by up to 0.52 eV, and may change it by more where the two atoms aren't neighbours or leave their sites."}, "notes": ["Two nearby atoms of unlike elements, from among B, Rh and Zn, were exchanged in a supercell of 68 atoms that repeats every 9.9 Å, and all atoms were relaxed in the fixed cell.", "An element's sites are numbered in the order in which the structure lists them."], "values": {"energy_to_exchange_two_nearby_atoms_eV": 2.22}, "structure": {"cell": {"a": 8.422, "b": 16.947, "c": 2.838}, "sites": [["Rh", "4e", 0.25, 0.25, 0], ["Rh", "4i", 0, 0.1219, 0], ["Rh", "8p", 0.1736, 0.4072, 0], ["Zn", "2c", 0.5, 0, 0.5], ["Zn", "4h", 0.1466, 0, 0.5], ["Zn", "4j", 0, 0.304, 0.5], ["B", "8q", 0.1879, 0.155, 0.5]], "relaxed_in": "r²SCAN", "starting_structure": "a calculated one from the Materials Project"}, "ground_state": {"method": "r²SCAN", "program": "dft", "energy_above_hull_meV_per_atom": 5, "magnetic_order": "none"}, "notes_on_the_results": {"notes": ["The cheapest pair that stays exchanged is Rh3–Zn2 (2.60 Å), whose exchange takes 2.22 eV.", "The mean distance to the atoms that were nearest to each site goes from 2.12 to 2.31 Å with Zn on Rh3's site (2 B) and from 2.60 to 2.60 Å with Rh on Zn2's site (2 Zn, 3 Rh and 2 B, which end at 2.45 to 2.72 Å).", "A learned potential (PET-OMat) gave DFT its first guesses, and found no other low minimum by pushing the atoms around this pair, leaving aside any in which it goes back. Also relaxed: B–Zn1 (3.72 Å), 0.17 eV higher; Rh3–Zn3 (2.69 Å), 0.22 eV higher; Rh1–Zn3 (2.70 Å), 0.33 eV higher; B–Zn2 (2.65 Å), 0.36 eV higher; Rh1–Zn2 (4.55 Å), 0.44 eV higher; B–Zn3 (2.72 Å), 0.46 eV higher; Rh2–Zn3 (3.40 Å), 0.56 eV higher; Rh2–Zn2 (2.79 Å), 0.59 eV higher; Rh3–Zn1 (2.57 Å), 0.77 eV higher; B–Rh2 (2.20 Å), 0.83 eV higher; B–Rh3 (4.58 Å), 3.13 eV higher; B–Rh3 (4.50 Å), 3.36 eV higher; and 3 more. Part of that comparison is only on the relaxation's coarser k-points. B–Zn3 (2.98 Å), B–Rh3 (2.12 Å) and B–Rh1 (2.21 Å) don't count, since on relaxing one of the two atoms goes back to its own site. But the exchange of B–Zn3 (2.98 Å) then leaves another defect, with an atom of B 2.7 Å from the nearest B site. That takes only about 1.6 eV, on the relaxation's k-points and with no further check, so the crystal may disorder more easily than its swap suggests. Further pairs were relaxed only with that potential, which puts Rh1–Zn1 (4.94 Å), Rh2–Zn1 (4.90 Å) and B–Rh1 (4.27 Å) higher, though it can misrank them, but can't rule out B–Rh1 (4.58 Å)."]}, "run_times": {"this_property": ["The learned potential PET-OMat, relaxations of a supercell with an antisite pair, 2 runs (68 atoms): 56 s (16 defect positions) and 65 s (7 defect positions) on 16 vCPUs.", "r²SCAN relaxation in a fixed cell, 22 runs (68 atoms, 3×3×3 k-mesh): from 65 s (4 steps) to 4.2 min (15 steps) on 16 vCPUs (AMD EPYC), summing to 44 min.", "r²SCAN single point, 43 runs: from 65 s (17 atoms, 768 k-points) to 5.9 min (68 atoms, 192 k-points) on 16 vCPUs (AMD EPYC), summing to 1.7 h.", "r²SCAN single point (17 atoms, 108 k-points): 19 s on 4 vCPUs (AMD EPYC).", "Together these used 39 vCPU-hours.", "Its runs, timed or not, include those on the perfect crystal."]}}